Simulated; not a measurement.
{"formula": "Nb3Sn", "space_group": "Pm-3n", "property": "sound speeds, the Debye temperature, and rough estimates of the thermal conductivity", "method": {"name": "Christoffel's equation for sound, starting from the crystal as relaxed in AM05", "program": "VASP 6.6.1", "run_in": "AM05", "by_quantity": ["Debye temperature, longitudinal speed of sound, transverse speed of sound: AM05, from the elastic constants"], "in_general": "The elastic constants, from strained cells in the ground state's own method, give the speeds and the Debye temperature. Cahill's model gives the conductivity of a glass, and Slack's formula a rough one for the crystal, with no scattering calculated and the anharmonicity guessed from Poisson's ratio. In our test on 51 measured crystals, with r²SCAN's elastic constants, Slack's was typically off by a factor of 2.6, either way. The ground state's own program gives the stresses. Our own scripts fit the elastic constants to them, and apply the published formulas."}, "values": {"longitudinal_sound_speed_of_a_polycrystal_in_km/s": 5.03, "shear_sound_speed_of_a_polycrystal_in_km/s": 2.06, "Debye_mean_of_the_sound_speeds_in_km/s": 2.33, "highest_sound_speed_in_any_direction_in_km/s": 5.07, "lowest_sound_speed_in_any_direction_in_km/s": 2.01, "acoustic_impedance_of_a_polycrystal_in_MRayl": 45.8, "Debye_temperature_from_the_elastic_constants_in_K": 264, "least_lattice_thermal_conductivity_at_300_K_by_Cahill's_model_in_W/(m_K)": 0.68, "lattice_thermal_conductivity_at_300_K_by_Slack's_formula_in_W/(m_K)": null}, "structure": {"cell": {"a": 5.251}, "sites": [["Nb", "6c", 0.25, 0, 0.5], ["Sn", "2a", 0, 0, 0]], "relaxed_in": "AM05", "starting_structure": "a measured one from the Crystallography Open Database"}, "notes_on_the_results": {"notes": ["Sound, from the elastic constants by VASP's AM05: in a polycrystal 5.03 km/s lengthwise and 2.06 in shear, from a bulk modulus of 179 GPa, a shear modulus of 38.7 GPa and a density of 9.11 g/cm³. Its acoustic impedance is 45.8 MRayl.", "The three waves' speeds in km/s are 5.07, 2.01 and 2.01 along a. Over all directions they range from 2.01 to 5.07.", "Debye temperature: 264 K, from a mean speed of 2.33 km/s, which is over the single crystal's directions and weights the slowest waves most.", "Cahill's model gives 0.68 W/(m K) at 300 K for the conductivity that its lattice would have as a glass, which is roughly the least that it could have.", "In AM05 it is a metal, whose electrons carry and scatter heat, so Slack's estimate is left out."]}, "run_times": {"this_calculation": ["The learned potential PET-OMat, finite-difference Hessian to precondition DFT's relaxation, 2 runs (8 atoms): 8 to 11 s each on 4 vCPUs (Intel Xeon).", "VASP, AM05 relaxation in a fixed cell for the elastic constants, 2 runs (8 atoms, 13×13×13 k-mesh): 32 min (5 steps) and 48 min (6 steps) on 16 vCPUs (AMD EPYC).", "Together these used 21 vCPU-hours."]}}